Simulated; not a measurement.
{"formula": "C14H14CdN2O5S2", "space_group": "C2/c", "property": "orbital make-up of the electronic states", "method": {"name": "r²SCAN+rVV10, with Löwdin's projections of the states", "program": "our DFT code", "known_error": "In our tests on 61 crystals, our DFT code and VASP agreed within 0.05 eV on a centre and 1 point on a share nine times in ten, but another choice of orbitals often changes a share by 10 to 60% of itself, and typically moves a centre by 0.1 eV, or by 0.3 for an early metal's d and 0.7 for a metal's p."}, "notes": ["Our DFT code projects the states on free atoms' orbitals, made orthogonal by Löwdin's method, and our own script averages over energy, so counts and shares are approximate.", "A shell's centre is the mean energy of the middle 80% of its filled states, over all its element's atoms, and its marks are the means around their 10% and 90% points. Its count includes its share of the bonds, so a formally empty shell has one too.", "What a shell has below the lowest energy that is counted, as in the 2s bands of N, O and F, is left out, so its count can be short.", "In our tests against measurement (in arXiv:1505.05245 and arXiv:2007.11150), r²SCAN put the d states of Zn and Cd 1.6 to 3.2 eV too high.", "Energies are from the valence-band top, and states are counted down to −12 eV, or −17 for Cd 4d. A shell may have gaps between its marks, so its centre is a mean and needn't be a level. Weight in a distant band can pull a mark far out, and the centre too.", "The shares of the highest filled and the lowest empty state are means over any states that are degenerate with them. Those within 0.3 eV can differ, since a flatter band nearby can outweigh that state.", "The rest of the states lies in shells that aren't named, such as most elements' outer s, or in no orbital, as between the atoms. Most metals' empty p shells aren't projected on, so their neighbours' counts and shares take in part of that weight.", "The remaining notes are on the crystal's structure and ground state.", "The gap in r²SCAN+rVV10 is typically 20 to 30% too narrow, by our tests."], "values": {"filled_shells": {"N 2p": {"electrons_per_atom": 3.7, "centre_eV": -4.39, "lower_mark_eV": -9.8, "upper_mark_eV": -1.0}, "H 1s": {"electrons_per_atom": 0.6, "centre_eV": -5.98, "lower_mark_eV": -9.4, "upper_mark_eV": -3.2}, "Cd 4d": {"electrons_per_atom": 10.0, "centre_eV": -6.23, "lower_mark_eV": -7.1, "upper_mark_eV": -4.5}, "C 2p": {"electrons_per_atom": 2.6, "centre_eV": -5.15, "lower_mark_eV": -9.1, "upper_mark_eV": -1.5}, "O 2p": {"electrons_per_atom": 4.8, "centre_eV": -3.3, "lower_mark_eV": -7.3, "upper_mark_eV": -0.7}, "S 3p": {"electrons_per_atom": 3.8, "centre_eV": -2.52, "lower_mark_eV": -6.4, "upper_mark_eV": -0.1}}, "shares_within_0.3_eV_of_the_valence_band_top_percent": {"S 3p": 53, "C 2p": 18, "O 2p": 17, "N 2p": 8, "H 1s": 1, "Cd 4d": 1, "the rest": 2}, "shares_within_0.3_eV_of_the_conduction_band_bottom_percent": {"C 2p": 64, "N 2p": 23, "S 3p": 6, "the rest": 7}, "shares_of_the_highest_filled_state_percent": {"S 3p": 49, "O 2p": 25, "C 2p": 16, "N 2p": 6, "Cd 4d": 1, "H 1s": 1, "the rest": 2}, "shares_of_the_lowest_empty_state_percent": {"C 2p": 63, "N 2p": 25, "S 3p": 5, "the rest": 7}}, "structure": {"cell": {"a": 21.409, "b": 6.562, "c": 15.482, "beta": 133.46}, "sites": [["N", "8f", 0.0626, 0.2132, 0.1743], ["H", "8f", 0.045, 0.2496, 0.8132], ["H", "8f", 0.0616, 0.0961, 0.6505], ["H", "8f", 0.0694, 0.4746, 0.692], ["H", "8f", 0.1466, 0.0735, 0.5945], ["H", "8f", 0.154, 0.4233, 0.64], ["H", "8f", 0.2238, 0.041, 0.442], ["H", "8f", 0.255, 0.3832, 0.6442], ["Cd", "4e", 0, 0.1962, 0.25], ["C", "8f", 0.0838, 0.0495, 0.1471], ["C", "8f", 0.0876, 0.3964, 0.1695], ["C", "8f", 0.1318, 0.0616, 0.1179], ["C", "8f", 0.1354, 0.4239, 0.1404], ["C", "8f", 0.1452, 0.3831, 0.4547], ["C", "8f", 0.1601, 0.2528, 0.1159], ["C", "8f", 0.2296, 0.473, 0.5666], ["O", "4e", 0, 0.8429, 0.25], ["O", "8f", 0.086, 0.4964, 0.3713], ["O", "8f", 0.14, 0.1913, 0.4505], ["S", "8f", 0.2262, 0.2604, 0.088]], "relaxed_in": "r²SCAN+rVV10", "starting_structure": "a measured one from the Crystallography Open Database"}, "ground_state": {"method": "r²SCAN+rVV10", "program": "our DFT code", "energy_above_hull_meV_per_atom": 204, "magnetic_order": "none"}, "run_times": {"this_property": ["Our DFT code, r²SCAN+rVV10 single point with density of states (76 atoms, 4×4×4 k-mesh, 9×9×9 k-mesh for the density of states): 11 min on 16 vCPUs (AMD EPYC)."]}}